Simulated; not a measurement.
{"formula": "CoPt", "space_group": "C2/m", "property": "Bader charges", "method": {"name": "r²SCAN, with Bader's analysis of the density", "program": "our DFT code", "known_error": "In our tests on over 100 crystals, our DFT code's and VASP's mean charges of an element differed by 0.01 e in the median, and by about 0.3 e at most, in perchlorates, where our DFT code's match a calculation with all the electrons."}, "notes": ["A Bader charge is not an oxidation state: in a salt it's usually smaller, and in an alloy it also counts how the atoms share the space.", "Our own script averages the atoms' charges, and gives any maximum of the density on a bond between two like atoms of a non-metal or metalloid to those atoms.", "Electrons between the atoms, as in an electride, count as an atom's unless the density has a maximum there.", "The values leave out spin–orbit coupling.", "The remaining notes are on the crystal's structure and ground state.", "r²SCAN puts the magnetic metals Cr, Fe and Co too low in energy beside many of their compounds, so one that has been made can seem unstable, most of all where that element is among its competing phases.", "r²SCAN can give a metal moments that are too large, or that the real one lacks, and can choose the wrong order."], "caution": "The crystal's structure or ground state is in some doubt; see the notes after the results.", "structure": {"cell": {"a": 9.505, "b": 2.678, "c": 4.575, "beta": 114.11}, "sites": [["Co", "4i", 0.1347, 0, 0.309], ["Pt", "4i", 0.3827, 0, 0.2011]], "relaxed_in": "r²SCAN", "starting_structure": "a calculated one from the Alexandria database"}, "values": {"mean_charges_e": {"Co": 0.5, "Pt": -0.5}, "mean_basin_volumes_Å3": {"Co": 10.1, "Pt": 16.4}}, "ground_state": {"method": "r²SCAN", "program": "our DFT code", "energy_above_hull_meV_per_atom": 54, "magnetic_order": "ferromagnetic"}, "notes_on_the_results": {"notes": ["The remaining notes are on the crystal's structure and ground state.", "Another structure of this formula, a measured one (COD 1525472) in space group P4/mmm, lies 52 meV per atom below the crystal."]}, "run_times": {"this_property": ["Our DFT code, r²SCAN single point with Bader charges (4 atoms, 4,320 k-points, spin-polarised): 81 s on 16 vCPUs (AMD EPYC)."]}}